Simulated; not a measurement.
{"material": "amorphous Ge₄₄As₂₄Se₃₂", "nominal_atomic_percent": {"As": 24.0, "Ge": 44.0, "Se": 32.0}, "how_its_cells_were_made": "A learned potential (a NEP) cooled 6 melts of about 100 atoms (starting temperature 1200 K) at 0.7 K/ps, under 0.3 GPa, and another, PET-MAD, annealed them. VASP, in r²SCAN+rVV10 without spin, then relaxed each glass's atoms and volume at 0 K. The melts were cooled under a load, which was chosen to bring six trial glasses near their measured densities. So fast a quench leaves more disorder than a real glass has, and the composition may really crystallise or unmix.", "cell": "Number 6 of 6. One cell's values scatter about the glass's.", "atoms_in_the_cell": {"As": 24, "Ge": 44, "Se": 32}, "structure": {"method": "A learned potential's quench, last relaxed in r²SCAN+rVV10 by our DFT code.", "cubic_cell_side_angstrom": 13.721, "positions_angstrom": {"As": [[3.13, 9.43, 11.49], [8.39, 7.66, 4.89], [8.63, 12.07, 3.47], [2.38, 5.79, 3.78], [4.57, 7.72, 5.44], [11.12, 11.44, 0.72], [13.67, 7.0, 12.19], [6.72, 10.13, 9.76], [0.07, 13.08, 4.74], [8.25, 10.0, 13.35], [8.64, 8.4, 1.47], [4.87, 10.62, 12.75], [6.28, 3.27, 2.4], [0.47, 3.75, 1.44], [0.13, 8.45, 10.25], [12.25, 9.49, 13.48], [0.82, 4.92, 11.18], [13.21, 10.83, 3.91], [5.42, 3.95, 10.7], [12.85, 0.54, 2.8], [6.78, 8.29, 3.05], [12.95, 10.53, 11.34], [6.5, 8.92, 11.94], [7.99, 4.95, 2.74]], "Ge": [[5.43, 11.99, 10.75], [1.21, 7.65, 4.79], [2.45, 1.72, 10.51], [7.01, 0.05, 11.21], [5.2, 4.15, 5.34], [4.21, 2.37, 12.19], [10.14, 8.66, 12.47], [7.43, 2.7, 0.29], [8.57, 5.16, 5.2], [10.19, 13.05, 9.56], [13.22, 12.04, 1.8], [12.67, 2.01, 9.81], [4.18, 9.76, 6.74], [1.28, 6.15, 1.64], [7.14, 4.6, 12.33], [1.71, 11.86, 0.71], [7.81, 1.93, 7.41], [9.91, 3.32, 6.56], [8.32, 7.46, 9.17], [3.19, 10.53, 2.28], [3.94, 5.78, 12.61], [4.43, 9.32, 9.22], [13.28, 3.63, 12.88], [7.18, 1.21, 3.68], [9.7, 12.32, 5.78], [1.37, 3.86, 5.23], [12.48, 7.34, 4.34], [0.48, 0.97, 8.07], [6.76, 7.87, 6.83], [1.51, 11.18, 12.04], [10.92, 6.36, 11.8], [1.3, 1.54, 2.34], [3.82, 12.5, 8.93], [12.07, 4.44, 2.63], [6.6, 10.68, 3.87], [11.92, 13.47, 6.19], [2.35, 7.71, 13.58], [9.83, 3.32, 2.53], [10.53, 8.92, 4.66], [9.96, 10.19, 2.58], [3.38, 6.53, 7.21], [11.57, 7.46, 9.59], [1.76, 10.01, 4.24], [6.56, 1.95, 9.66]], "Se": [[2.38, 11.19, 6.22], [5.91, 1.73, 5.8], [6.12, 6.16, 0.08], [9.52, 1.67, 0.82], [4.38, 6.91, 9.33], [12.1, 5.06, 4.99], [4.96, 12.07, 2.82], [13.21, 1.4, 12.15], [12.64, 2.02, 6.37], [6.31, 10.79, 6.26], [2.75, 2.01, 4.11], [10.3, 1.83, 9.62], [10.48, 10.23, 6.66], [8.26, 13.19, 7.63], [3.28, 3.73, 0.18], [2.6, 0.36, 0.72], [11.04, 4.42, 13.2], [12.86, 4.43, 9.52], [9.61, 1.87, 4.47], [5.96, 0.89, 13.3], [12.87, 12.57, 8.17], [6.81, 5.19, 6.97], [8.84, 5.32, 10.72], [4.31, 1.26, 8.78], [4.13, 8.49, 1.59], [1.81, 12.97, 10.41], [12.35, 6.81, 1.95], [10.04, 9.32, 10.13], [10.26, 6.74, 7.69], [3.27, 4.13, 7.04], [9.07, 12.99, 11.93], [1.15, 7.35, 7.17]]}}, "density": {"method": "The volume that VASP's r²SCAN+rVV10 gave after the learned potential's quench.", "known_error": "It was about 4% under the measured density in 32 chalcogenide glasses and films.", "g_per_cm3": 4.84}, "thermal_conductivity": {"method": "Calculated by the harmonic theory of Allen and Feldman, in r²SCAN+rVV10 without spin, by our plane-wave PAW DFT code. That relaxed the cell's atoms again at its volume, to 0.003 eV/Å, and found its force constants by perturbation theory, at 300 eV and Γ. They were interpolated to 4×4×4 wavevectors, with the long-ranged forces of the Born charges. A mode's diffusivity sums its couplings to the others by the heat flux, and we gave that sum's delta function a Gaussian's standard deviation of 0.47 meV, which is four spacings of the lower half of the modes. The modes have Bose–Einstein statistics, and the structure is frozen at every temperature. Anharmonicity, the long free paths of sound waves, any electrons' heat and a film's interfaces are left out.", "known_error": "It usually reads low, and it failed its check on changes. For about 35 chalcogenide glasses and films at room temperature, it gave a median of about 0.75 of the measured value, and 0.6 to 1.15 for eight in ten. Most bulk selenides read about 0.7, as did Ge₂Sb₂Te₅, the best-measured film, while one laboratory's films and two Te-rich glasses mostly read high. It followed the changes among bulk Ge–Ga–Se glasses, but among like tellurides it did worse than assuming none. Other temperatures are unchecked, and many such glasses soften or crystallise below 600 K.", "at_300_k_w_per_m_k": 0.21, "along_x_y_and_z_at_300_k_w_per_m_k": [0.215, 0.204, 0.21], "by_temperature_w_per_m_k": {"100 K": 0.184, "150 K": 0.198, "200 K": 0.205, "250 K": 0.208, "300 K": 0.21, "400 K": 0.211, "500 K": 0.212, "600 K": 0.213}}, "dielectric_response": {"method": "Perturbation theory in r²SCAN+rVV10 by our DFT code, on one shifted k-point, with the ions' part from the harmonic modes at Γ. One soft mode can dominate that part in a cell.", "known_error": "These weren't checked against measurements, and defect levels in a quenched cell's gap can inflate them. In 99 chalcogenide cells the electronic constant was a median 6% above that of a method in VASP, and the static one 9%. In this cell, the program warned that the k-points may be too few for this response.", "electronic_dielectric_constant": 15.5, "static_dielectric_constant": 24.1, "mean_born_charges_e": {"As": -0.5, "Ge": 1.72, "Se": -1.99}}, "run_times": ["r²SCAN+rVV10 relaxation, perturbation theory with a field and Allen–Feldman sums in our DFT code (100 atoms): 1,002 s on 16 vCPUs (AMD EPYC)."]}